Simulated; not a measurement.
{"formula": "Ca5Sn2Sb6", "space_group": "Pbam", "property": "electric field gradients and quadrupole couplings", "method": {"name": "r²SCAN+rVV10", "program": "dft", "known_error": "In our tests on 74 crystals, 83 quadrupole couplings of various elements lay typically 10% from the measured ones, and within 25% four times in five, though small ones can be far off."}, "notes": ["The gradients are for atoms at rest. Vzz is the tensor's principal value of largest size. A coupling is the size of eQVzz/h, for the isotope's tabulated quadrupole moment Q (Stone, IAEA, INDC(NDS)-0833, 2021). A site's number counts its element's sites in the structure's order.", "Spin–orbit coupling is left out, which can move the gradients at and beside Sn and Sb. In our tests it moved some heavy elements' by next to nothing, and Bi's in Bi₂Se₃ by over half.", "The remaining notes are on the crystal's structure and ground state.", "The ground state's band edges weren't searched for again with spin–orbit coupling, so its gap with that may be too wide. The ground state's two gaps alone don't show whether spin–orbit coupling has inverted the bands."], "caution": "The crystal's structure or ground state is in some doubt; see the notes after the results.", "values": {"sites": {"Ca1": {"Vzz_1e21_V_per_m2": 1.22, "asymmetry": 0.77, "isotope": "43Ca", "quadrupole_coupling_size_MHz": 1.21, "highest_NQR_line_MHz": 0.242}, "Ca2": {"Vzz_1e21_V_per_m2": 0.76, "asymmetry": 0.7, "isotope": "43Ca", "quadrupole_coupling_size_MHz": 0.754, "highest_NQR_line_MHz": 0.153}, "Ca3": {"Vzz_1e21_V_per_m2": 1.65, "asymmetry": 0.21, "isotope": "43Ca", "quadrupole_coupling_size_MHz": 1.63, "highest_NQR_line_MHz": 0.348}, "Sn": {"Vzz_1e21_V_per_m2": -1.04, "asymmetry": 0.76}, "Sb1": {"Vzz_1e21_V_per_m2": -40.1, "asymmetry": 0.39, "Vzz_axis": "at 88° to its shortest bond (to Sn)", "isotope": "121Sb", "quadrupole_coupling_size_MHz": 527, "highest_NQR_line_MHz": 154}, "Sb2": {"Vzz_1e21_V_per_m2": 34.2, "asymmetry": 0.08, "Vzz_axis": "towards a neighbouring Sn", "isotope": "121Sb", "quadrupole_coupling_size_MHz": 449, "highest_NQR_line_MHz": 134}, "Sb3": {"Vzz_1e21_V_per_m2": 32.3, "asymmetry": 0.11, "Vzz_axis": "towards a neighbouring Sn", "isotope": "121Sb", "quadrupole_coupling_size_MHz": 424, "highest_NQR_line_MHz": 127}}}, "structure": {"cell": {"a": 12.285, "b": 14.587, "c": 4.418}, "sites": [["Ca", "2a", 0, 0, 0], ["Ca", "4g", 0.1282, 0.2349, 0], ["Ca", "4g", 0.1301, 0.56, 0], ["Sn", "4h", 0.2228, 0.8921, 0.5], ["Sb", "4g", 0.1251, 0.7976, 0], ["Sb", "4h", 0.0488, 0.3725, 0.5], ["Sb", "4h", 0.1723, 0.0809, 0.5]], "relaxed_in": "r²SCAN+rVV10", "starting_structure": "a guess, made by putting other elements into another crystal's structure, and relaxing or resizing it with learned potentials"}, "ground_state": {"method": "r²SCAN+rVV10", "program": "dft", "energy_above_hull_meV_per_atom": 0, "magnetic_order": "none"}, "notes_on_the_results": {"notes": ["By Löwdin's projections, Sb1's p orbital along the axis of Vzz holds 1.53 electrons, and the two across it 1.06 each on average; Sb2's p orbital along the axis of Vzz holds 1.04 electrons, and the two across it 1.45 each on average; Sb3's p orbital along the axis of Vzz holds 1.08 electrons, and the two across it 1.48 each on average. These counts move charge from anions to cations, so they compare only between sites with like neighbours, and to about 0.03 electron. In our tests such counts followed large changes of a gradient, but not always those of about 10%.", "The remaining notes are on the crystal's structure and ground state.", "In r²SCAN+rVV10, a gap as narrow as this crystal's is often half the real one, or less."]}, "run_times": {"this_property": ["r²SCAN+rVV10 single point with electric field gradients (26 atoms, 60 k-points): 33 s on 16 vCPUs (Intel Xeon).", "r²SCAN+rVV10 single point (26 atoms, 60 k-points): 43 s on 16 vCPUs (Intel Xeon).", "Together these used 20 vCPU-minutes."]}}